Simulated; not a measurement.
{"formula": "VCo3Pt12", "space_group": "P4/mmm", "property": "orbital make-up of the electronic states", "method": {"name": "r²SCAN, with Löwdin's projections of the states", "program": "our DFT code", "known_error": "In our tests on 61 crystals, our DFT code and VASP agreed within 0.05 eV on a centre and 1 point on a share nine times in ten, but another choice of orbitals often changes a share by 10 to 60% of itself, and typically moves a centre by 0.1 eV, or by 0.3 for an early metal's d and 0.7 for a metal's p."}, "notes": ["Our DFT code projects the states on free atoms' orbitals, made orthogonal by Löwdin's method, and our own script averages over energy, so counts and shares are approximate.", "A shell's centre is the mean energy of the middle 80% of its filled states, over all its element's atoms, and its marks are the means around their 10% and 90% points. Its count includes its share of the bonds, so a formally empty shell has one too.", "Energies are from the Fermi level, and states are counted down to −12 eV, or −17 for V 3d. A shell may have gaps between its marks, so its centre is a mean and needn't be a level. Weight in a distant band can pull a mark far out, and the centre too.", "Densities of states are of both spins, and are converged to about 5%, except beside narrow peaks and in dips. Those at the Fermi level are averaged over about 0.1 eV, so beside a steep edge they take in its tail.", "The rest of the states lies in shells that aren't named, such as most elements' outer s, or in no orbital, as between the atoms. Most metals' empty p shells aren't projected on, so their neighbours' counts and shares take in part of that weight.", "These states are calculated without spin–orbit coupling, which would split Pt 5d.", "The remaining notes are on the crystal's structure and ground state.", "r²SCAN puts the magnetic metals Cr, Fe and Co too low in energy beside many of their compounds, so one that has been made can seem unstable, most of all where that element is among its competing phases.", "r²SCAN can give a metal moments that are too large, or that the real one lacks, and can choose the wrong order."], "caution": "The crystal's structure or ground state is in some doubt; see the notes after the results.", "structure": {"cell": {"a": 3.876, "c": 15.507}, "sites": [["V", "1a", 0, 0, 0], ["Co", "1b", 0, 0, 0.5], ["Co", "2g", 0, 0, 0.2525], ["Pt", "1c", 0.5, 0.5, 0], ["Pt", "1d", 0.5, 0.5, 0.5], ["Pt", "2h", 0.5, 0.5, 0.2501], ["Pt", "4i", 0, 0.5, 0.1244], ["Pt", "4i", 0, 0.5, 0.3752]], "relaxed_in": "r²SCAN", "starting_structure": "a calculated one from the Alexandria database"}, "values": {"filled_shells": {"V 3d": {"electrons_per_atom": 3.7, "centre_eV": -2.29, "lower_mark_eV": -5.8, "upper_mark_eV": -0.2}, "Co 3d": {"electrons_per_atom": 7.5, "centre_eV": -2.81, "lower_mark_eV": -5.2, "upper_mark_eV": -0.7}, "Pt 5d": {"electrons_per_atom": 9.0, "centre_eV": -3.69, "lower_mark_eV": -6.2, "upper_mark_eV": -1.1}}, "states_at_the_fermi_level_per_eV_per_atom": 0.91, "mean_states_per_eV_per_atom_in_ranges_from_the_fermi_level": {"−1.5 to 0 eV": 1.06, "−0.3 to 0 eV": 0.91, "0 to 0.3 eV": 0.79, "0 to 1.5 eV": 0.77}, "shares_at_the_fermi_level_percent": {"Pt 5d": 70, "Co 3d": 11, "V 3d": 11, "the rest": 9}, "states_at_the_fermi_level_per_eV_per_atom_of_its_element": {"V 3d": 1.55, "Co 3d": 0.53, "Pt 5d": 0.84}}, "ground_state": {"method": "r²SCAN", "program": "our DFT code", "energy_above_hull_meV_per_atom": 4, "magnetic_order": "ferromagnetic", "kind_of_order_is_decided_in_this_method": false}, "notes_on_the_results": {"notes": ["Within 1.5 eV of the Fermi level the density of states, per eV and atom and averaged over about 0.1 eV, is highest (1.43) at the lower end of that range. Within 1.5 eV of the Fermi level it is lowest (0.50) at the upper end of that range.", "The remaining notes are on the crystal's structure and ground state.", "The magnetic order is undecided, since the lowest states are too close to rank with confidence."]}, "run_times": {"this_property": ["Our DFT code, r²SCAN single point with density of states (16 atoms, 243 k-points, 1,445-point k-mesh for the density of states, spin-polarised): 56 s on 16 vCPUs (AMD EPYC)."]}}